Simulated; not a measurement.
{"formula": "Mg2ZnWN4", "space_group": "I-42m", "property": "dielectric response", "method": {"name": "r²SCAN perturbation theory, at 0 K", "program": "dft", "known_error": "In our tests against measurements, in r²SCAN, electronic permittivities over 5, in transition metals' compounds, were typically 16% too high (12 crystals), and static ones under 20 in those compounds were 13% off (10, mostly measured at room temperature)."}, "notes": ["The indices and the reflectance, at normal incidence, hold well below the gap and above the vibrations, and the polarisability is by Clausius and Mossotti's relation. A single permittivity is a mean over directions, and the single index and the reflectance follow from the mean electronic permittivity. The principal indices are listed lowest first, and the birefringence is their spread.", "Tensors have x along a and y in the plane of a and b, and a Born tensor is that of the atom at its site's listed position, with a row for each direction of the field.", "The listed frequencies are harmonic, at Γ and transverse, with each degenerate set given once. Stability away from Γ wasn't calculated.", "The static permittivity is for a cell that keeps its shape, so it leaves out any part from a piezoelectric strain.", "The values leave out spin–orbit coupling.", "The remaining notes are on the crystal's structure and ground state.", "The gap in r²SCAN is typically 20 to 30% too narrow, by our tests."], "caution": "Some of these results are doubtful; see the notes after them.", "values": {"static_permittivity": 10.3, "electronic_permittivity": 5.21, "ionic_permittivity": 5.05, "refractive_index": 2.28, "principal_refractive_indices": [2.15, 2.346, 2.346], "birefringence": 0.196, "reflectance_below_the_gap": 0.153, "electronic_polarisability_Å3_per_formula_unit": 14.1, "static_permittivity_tensor": [[11.2, 0, 0], [0, 11.2, 0], [0, 0, 8.39]], "electronic_permittivity_tensor": [[5.5, 0, 0], [0, 5.5, 0], [0, 0, 4.62]], "born_charges_e": [{"site": "Mg", "mean": 2.11, "tensor": [[1.83, 0.36, 0], [-0.36, 1.83, 0], [0, 0, 2.67]]}, {"site": "Zn", "mean": 2.17, "tensor": [[2.78, 0, 0], [0, 2.78, 0], [0, 0, 0.94]]}, {"site": "W", "mean": 3.38, "tensor": [[3.73, 0, 0], [0, 3.73, 0], [0, 0, 2.68]]}, {"site": "N", "mean": -2.44, "tensor": [[-2.54, -1.03, 0.94], [-1.03, -2.54, 0.94], [0.64, 0.64, -2.24]]}], "infrared_active_frequencies_cm-1": [155, 175, 239, 334, 349, 441, 467, 509, 715, 738], "permittivity_that_each_adds": [0.06, 0.87, 0.52, 0.34, 0.16, 0.14, 0.64, 0.69, 1.25, 0.39], "other_optical_frequencies_cm-1": [291, 484, 544, 581, 903], "highest_polar_longitudinal_frequency_cm-1": 848}, "structure": {"cell": {"a": 4.647, "c": 9.357}, "sites": [["Mg", "4d", 0, 0.5, 0.25], ["Zn", "2a", 0, 0, 0], ["W", "2b", 0, 0, 0.5], ["N", "8i", 0.2319, 0.2319, 0.3842]], "relaxed_in": "r²SCAN", "starting_structure": "a calculated one from the Alexandria database"}, "ground_state": {"method": "r²SCAN", "program": "dft", "energy_above_hull_meV_per_atom": 32, "magnetic_order": "none"}, "notes_on_the_results": {"notes": ["The k-mesh may be coarse for the vibrations. It wasn't refined further, since a small error in their forces would change the static permittivity by under 4%.", "Of the 5.05 that the ions add to the mean permittivity, 1.25 comes from the vibration at 715 cm⁻¹ (kinetic energy 91% N), 0.87 from that at 175 cm⁻¹ (76% Zn) and 0.69 from that at 509 cm⁻¹ (75% N and 24% Mg). The polar vibrations' mean frequency, weighted by what each adds and taken over inverse squares, is 312 cm⁻¹.", "The lowest optical vibration's kinetic energy is 77% Zn and 22% W, and the highest one's 100% N."]}, "run_times": {"this_property": ["r²SCAN DFPT Γ-point phonons, permittivity and Born charges with their ground state (8 atoms, 128 k-points, further k-points of its own for the field's response): 10 s on 16 vCPUs (AMD EPYC)."]}}